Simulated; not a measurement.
{"material": "amorphous Al₀.₆Ta₀.₄O₁.₁₆N₀.₅ on Si", "family": "amorphous insulators on silicon, germanium and other cubic channels", "design": {"channel": "Si", "host": "Al", "guest": "Ta", "share": 0.4, "nitrogen": 0.3}, "what": "one cell of amorphous Al₀.₆Ta₀.₄O₁.₁₆N₀.₅", "formula": "Al26Ta17N21O50", "method": "Quenched from the melt with the learned potential PET-MAD, which also gave the vibrations, and relaxed with its cell in r²SCAN (our DFT code). The gap with vibrations is from one snapshot, so its difference from the gap at rest is noisy. A gap is at Γ. It passes over one filled level for every 20 anions, and up to as many empty ones that are spread over fewer than ten atoms. The optical permittivity is from r²SCAN in VASP.", "check_against_measurements": {"summary": "This method failed its check, against internal photoemission from one group on 12 channels and photoemission from seven groups on silicon. Between channels, a change in the insulator's conduction edge over the channel's valence edge was 0.68 eV off (root mean square), where 0.5 was allowed and predicting no change gives 0.70. A change of insulator was 0.69 eV off for electrons, against 0.64, and 0.87 for holes, against 0.92. Without silica, both were about twice as far off as predicting no change. Against internal photoemission, the conduction edges of insulators other than silica lay 0.5 eV too low on silicon, on average, and 0.5 eV too high on germanium. Barriers for holes were 0.7 eV too high on average, and Al₂O₃'s and HfO₂'s on silicon 0.9 to 2.3 eV too high. Nine of the alloy channels weren't compared, SiGe among them. The channel's gap, which the barrier for electrons subtracts, is unchecked, as are the density, the permittivity and the bonds.", "properties": {}}, "caveats": ["By our own rule, a cell is partly crystallised if its cations' strongest Bragg peak is over half a perfect crystal's. Glassy ones have 0.15 to 0.4 of it, and some lie between.", "The hybrid's gaps of these glasses can miss those of real films by about 2 eV either way. Silica's is 9.9 eV against a measured 8.9 (Afanas'ev and Stesmans, 2000)."], "quench_ps": 14.4, "partly_crystallised": false, "density_g_cm3": 5.428, "optical_permittivity_zz": 3.757, "gap_ev": {"r2scan": 3.223, "hse06": 4.086, "dielectric_dependent_pbe0": 4.975, "dielectric_dependent_pbe0_with_vibrations": 4.892}, "cations": {"Al": {"anions_around": 4.308, "median_bond_angstrom": 1.821}, "Ta": {"anions_around": 5.235, "median_bond_angstrom": 1.999}}, "largest_force_left_ev_angstrom": 0.046, "structure_from_learned_potential": {"lattice_angstrom": [[11.443, 0.0, 0.0], [0.0, 11.443, 0.0], [0.0, 0.0, 11.443]], "sites_fractional": [["O", 0.1047, 0.8091, 0.3902], ["Al", 0.1733, 0.1478, 0.2135], ["N", 0.6335, 0.9229, 0.4576], ["O", 0.3038, 0.2205, 0.8811], ["Al", 0.1598, 0.6506, 0.6878], ["O", 0.4178, 0.5717, 0.3324], ["Ta", 0.008, 0.4827, 0.9185], ["Ta", 0.3098, 0.0753, 0.9509], ["Ta", 0.624, 0.7435, 0.7908], ["O", 0.2718, 0.1248, 0.0974], ["O", 0.621, 0.9898, 0.086], ["Al", 0.6348, 0.3632, 0.0823], ["O", 0.0122, 0.9372, 0.5947], ["Ta", 0.3684, 0.8478, 0.6268], ["O", 0.8759, 0.7467, 0.4566], ["Ta", 0.902, 0.5808, 0.5102], ["Al", 0.0001, 0.0918, 0.5552], ["Al", 0.4005, 0.1234, 0.3587], ["N", 0.6155, 0.694, 0.4236], ["Ta", 0.1052, 0.729, 0.2492], ["N", 0.9152, 0.2768, 0.6983], ["N", 0.4992, 0.2371, 0.7546], ["O", 0.5577, 0.7977, 0.9308], ["O", 0.6801, 0.1273, 0.2953], ["O", 0.6401, 0.4273, 0.3993], ["Ta", 0.595, 0.2044, 0.8849], ["O", 0.8536, 0.9995, 0.1539], ["N", 0.7487, 0.1649, 0.8227], ["Ta", 0.751, 0.2211, 0.6577], ["N", 0.4837, 0.7219, 0.6805], ["O", 0.9344, 0.2009, 0.0222], ["Ta", 0.4305, 0.3951, 0.2861], ["O", 0.1824, 0.9973, 0.8841], ["N", 0.5594, 0.474, 0.1779], ["O", 0.4671, 0.7624, 0.1965], ["N", 0.7737, 0.3654, 0.1645], ["N", 0.2596, 0.3351, 0.6502], ["Al", 0.6424, 0.4631, 0.5481], ["Ta", 0.093, 0.9243, 0.7559], ["O", 0.3872, 0.4709, 0.8309], ["O", 0.9008, 0.1976, 0.2815], ["Al", 0.3811, 0.6007, 0.7287], ["Al", 0.9367, 0.0384, 0.2841], ["O", 0.0667, 0.3069, 0.8482], ["Al", 0.3281, 0.4519, 0.5583], ["Al", 0.5243, 0.9338, 0.9831], ["Ta", 0.9413, 0.1888, 0.8392], ["N", 0.2857, 0.5967, 0.5981], ["O", 0.8608, 0.4271, 0.8728], ["O", 0.686, 0.8316, 0.2516], ["N", 0.402, 0.8148, 0.4575], ["Al", 0.7405, 0.903, 0.1292], ["O", 0.0351, 0.0931, 0.7288], ["O", 0.4886, 0.4962, 0.5708], ["Al", 0.3007, 0.5557, 0.9368], ["Al", 0.3587, 0.3219, 0.7783], ["O", 0.9993, 0.456, 0.5603], ["O", 0.7661, 0.6148, 0.1607], ["N", 0.1274, 0.5657, 0.263], ["Al", 0.9568, 0.0517, 0.0567], ["Al", 0.3521, 0.785, 0.0922], ["N", 0.4668, 0.0085, 0.2741], ["Al", 0.0109, 0.8117, 0.5088], ["Al", 0.7194, 0.4475, 0.8141], ["N", 0.4214, 0.9871, 0.6796], ["O", 0.4798, 0.2348, 0.2809], ["O", 0.5778, 0.218, 0.0676], ["O", 0.3747, 0.9131, 0.0137], ["O", 0.3893, 0.1588, 0.5107], ["O", 0.8054, 0.8169, 0.0137], ["Ta", 0.0701, 0.3512, 0.6678], ["N", 0.2047, 0.827, 0.6833], ["Al", 0.2528, 0.2406, 0.4971], ["Al", 0.8566, 0.8697, 0.872], ["N", 0.094, 0.2909, 0.2405], ["O", 0.3252, 0.3704, 0.4274], ["O", 0.9948, 0.8153, 0.8199], ["O", 0.634, 0.3709, 0.9255], ["O", 0.9607, 0.7564, 0.1833], ["Al", 0.4666, 0.6071, 0.1794], ["O", 0.9544, 0.6254, 0.9704], ["Al", 0.0234, 0.2292, 0.3757], ["Al", 0.7469, 0.8137, 0.3976], ["O", 0.0308, 0.6799, 0.5914], ["Al", 0.569, 0.114, 0.19], ["N", 0.743, 0.8475, 0.7665], ["Al", 0.9214, 0.2933, 0.1534], ["O", 0.2147, 0.7944, 0.1498], ["O", 0.2521, 0.1522, 0.3465], ["N", 0.0892, 0.2404, 0.5262], ["O", 0.6205, 0.1424, 0.5646], ["Ta", 0.7212, 0.0645, 0.4377], ["O", 0.7605, 0.5673, 0.5793], ["O", 0.9961, 0.4144, 0.0765], ["Ta", 0.1524, 0.4353, 0.1672], ["O", 0.4865, 0.0685, 0.917], ["O", 0.0363, 0.0717, 0.399], ["O", 0.0832, 0.5165, 0.7625], ["N", 0.6926, 0.3755, 0.6702], ["Ta", 0.4705, 0.6547, 0.4778], ["O", 0.1763, 0.4906, 0.9947], ["N", 0.3195, 0.4018, 0.1732], ["Al", 0.869, 0.69, 0.08], ["O", 0.0619, 0.0457, 0.171], ["O", 0.8664, 0.5183, 0.3639], ["Al", 0.4797, 0.1257, 0.6324], ["O", 0.6778, 0.5927, 0.8231], ["O", 0.2669, 0.6553, 0.8249], ["N", 0.8445, 0.1376, 0.5353], ["Ta", 0.5229, 0.8666, 0.3388], ["O", 0.3752, 0.6327, 0.0502], ["O", 0.8418, 0.9529, 0.3773], ["Ta", 0.7288, 0.4885, 0.2615], ["O", 0.9275, 0.0097, 0.9111]]}, "structure_after_r2scan": {"lattice_angstrom": [[11.386, -0.02, 0.103], [-0.02, 11.694, -0.092], [0.103, -0.092, 11.195]], "sites_fractional": [["O", 0.1095, 0.8019, 0.3941], ["Al", 0.1725, 0.1521, 0.212], ["N", 0.6343, 0.9196, 0.461], ["O", 0.2985, 0.2148, 0.8769], ["Al", 0.1627, 0.6531, 0.6905], ["O", 0.4148, 0.5688, 0.3283], ["Ta", 0.0063, 0.4875, 0.9197], ["Ta", 0.3093, 0.0742, 0.949], ["Ta", 0.6251, 0.7408, 0.7889], ["O", 0.2795, 0.128, 0.0995], ["O", 0.6216, 0.9926, 0.0854], ["Al", 0.6393, 0.3608, 0.0843], ["O", 0.0118, 0.9361, 0.596], ["Ta", 0.3713, 0.846, 0.6297], ["O", 0.8743, 0.7472, 0.4607], ["Ta", 0.8988, 0.5853, 0.5169], ["Al", 0.0011, 0.0899, 0.5565], ["Al", 0.3973, 0.127, 0.3599], ["N", 0.6169, 0.6923, 0.4168], ["Ta", 0.1052, 0.7232, 0.2493], ["N", 0.9129, 0.2763, 0.6993], ["N", 0.4971, 0.2373, 0.7558], ["O", 0.5585, 0.8039, 0.9293], ["O", 0.6813, 0.1237, 0.2958], ["O", 0.6419, 0.4304, 0.4034], ["Ta", 0.5941, 0.2046, 0.8858], ["O", 0.8572, 0.9964, 0.1498], ["N", 0.7482, 0.163, 0.8224], ["Ta", 0.751, 0.2236, 0.6574], ["N", 0.4868, 0.7221, 0.6758], ["O", 0.9371, 0.1968, 0.0195], ["Ta", 0.4281, 0.393, 0.2797], ["O", 0.1762, 0.9982, 0.8905], ["N", 0.5604, 0.473, 0.1765], ["O", 0.4689, 0.7622, 0.1964], ["N", 0.7769, 0.3653, 0.1683], ["N", 0.2567, 0.3398, 0.6498], ["Al", 0.6414, 0.4669, 0.5543], ["Ta", 0.0926, 0.9238, 0.7571], ["O", 0.3866, 0.4691, 0.8284], ["O", 0.8992, 0.1911, 0.2809], ["Al", 0.3877, 0.5977, 0.7238], ["Al", 0.9387, 0.0364, 0.2826], ["O", 0.0628, 0.3109, 0.8466], ["Al", 0.3262, 0.4551, 0.558], ["Al", 0.5224, 0.9374, 0.9825], ["Ta", 0.9442, 0.186, 0.8356], ["N", 0.2868, 0.5988, 0.5945], ["O", 0.8585, 0.444, 0.867], ["O", 0.6864, 0.833, 0.2496], ["N", 0.4025, 0.811, 0.4565], ["Al", 0.7399, 0.9059, 0.127], ["O", 0.0437, 0.0954, 0.7251], ["O", 0.4875, 0.5038, 0.5794], ["Al", 0.3032, 0.5555, 0.937], ["Al", 0.3556, 0.3215, 0.7796], ["O", 0.9918, 0.4591, 0.5643], ["O", 0.763, 0.6139, 0.1595], ["N", 0.1264, 0.5628, 0.2631], ["Al", 0.9602, 0.0499, 0.0507], ["Al", 0.3561, 0.7816, 0.0876], ["N", 0.4656, 0.0102, 0.279], ["Al", 0.0102, 0.8086, 0.5125], ["Al", 0.7146, 0.451, 0.8146], ["N", 0.4194, 0.9866, 0.6803], ["O", 0.479, 0.235, 0.2804], ["O", 0.5822, 0.2182, 0.0704], ["O", 0.3729, 0.9129, 0.0145], ["O", 0.384, 0.1617, 0.5154], ["O", 0.805, 0.8156, 0.0123], ["Ta", 0.0677, 0.3564, 0.667], ["N", 0.2058, 0.8257, 0.6855], ["Al", 0.2502, 0.2459, 0.4982], ["Al", 0.8573, 0.8655, 0.8679], ["N", 0.0881, 0.2905, 0.2376], ["O", 0.3263, 0.3727, 0.4263], ["O", 0.9989, 0.8137, 0.8235], ["O", 0.6355, 0.3681, 0.9259], ["O", 0.9585, 0.7548, 0.1905], ["Al", 0.4732, 0.6086, 0.1791], ["O", 0.9602, 0.6287, 0.9772], ["Al", 0.0186, 0.2274, 0.3769], ["Al", 0.7476, 0.8129, 0.3974], ["O", 0.0299, 0.681, 0.5968], ["Al", 0.5693, 0.1151, 0.192], ["N", 0.7505, 0.834, 0.7569], ["Al", 0.924, 0.2898, 0.155], ["O", 0.2154, 0.7828, 0.1447], ["O", 0.2505, 0.1611, 0.3465], ["N", 0.0856, 0.2444, 0.5269], ["O", 0.6193, 0.1405, 0.5651], ["Ta", 0.7204, 0.0596, 0.439], ["O", 0.7549, 0.5735, 0.5874], ["O", 0.9947, 0.4111, 0.0746], ["Ta", 0.1505, 0.4336, 0.1653], ["O", 0.4865, 0.0691, 0.9175], ["O", 0.0391, 0.0729, 0.3978], ["O", 0.0878, 0.5199, 0.7642], ["N", 0.6924, 0.3753, 0.6696], ["Ta", 0.4703, 0.6548, 0.4736], ["O", 0.1763, 0.4932, 0.9953], ["N", 0.3175, 0.3954, 0.1658], ["Al", 0.8668, 0.6935, 0.0833], ["O", 0.065, 0.0487, 0.1655], ["O", 0.867, 0.5245, 0.3656], ["Al", 0.4767, 0.1245, 0.6339], ["O", 0.6624, 0.59, 0.8266], ["O", 0.2735, 0.6549, 0.8255], ["N", 0.8447, 0.1317, 0.5366], ["Ta", 0.523, 0.871, 0.3379], ["O", 0.383, 0.6306, 0.0485], ["O", 0.8441, 0.95, 0.3765], ["Ta", 0.7304, 0.4904, 0.2637], ["O", 0.9241, 0.0073, 0.903]]}, "run_times": ["r²SCAN and HSE06 on the channel's crystal in our DFT code (8 atoms): 26 s on 16 vCPUs (Intel Xeon).", "melt, quench and vibrations of the glass with PET-MAD, 6 runs (114 atoms): 4,423 to 4,719 s each on 4 vCPUs (AMD EPYC).", "r²SCAN relaxation of the glass in our DFT code, 6 runs (114 atoms): 211 to 469 s each on 16 vCPUs (AMD EPYC, Intel Xeon).", "levels of the glass in our DFT code, once with HSE06 and twice with dielectric-dependent PBE0, 6 runs (114 atoms): 229 to 441 s each on 16 vCPUs (AMD EPYC, Intel Xeon).", "melt and quench of the insulator on the channel with PET-MAD, 10 runs (229 atoms): 650 to 1,356 s each on 16 vCPUs (AMD EPYC, Intel Xeon).", "r²SCAN relaxation of the stack in our DFT code, 10 runs (229 atoms): 103 to 203 s each on 16 vCPUs (AMD EPYC, Intel Xeon)."]}